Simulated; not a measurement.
{"formula": "BaTb2ZnO5", "space_group": "Pnma", "property": "orbital make-up of the electronic states", "method": {"name": "r²SCAN, with Löwdin's projections of the states", "program": "our DFT code", "known_error": "In our tests on 61 crystals, our DFT code and VASP agreed within 0.05 eV on a centre and 1 point on a share nine times in ten, but another choice of orbitals often changes a share by 10 to 60% of itself, and typically moves a centre by 0.1 eV, or by 0.3 for an early metal's d and 0.7 for a metal's p."}, "notes": ["Our DFT code projects the states on free atoms' orbitals, made orthogonal by Löwdin's method, and our own script averages over energy, so counts and shares are approximate.", "A shell's centre is the mean energy of the middle 80% of its filled states, over all its element's atoms, and its marks are the means around their 10% and 90% points. Its count includes its share of the bonds, so a formally empty shell has one too.", "What a shell has below the lowest energy that is counted, as in the 2s bands of N, O and F, is left out, so its count can be short.", "In our tests against measurement (in arXiv:1505.05245 and arXiv:2007.11150), r²SCAN put the d states of Zn and Cd 1.6 to 3.2 eV too high.", "Energies are from the valence-band top, and states are counted down to −12 eV, or −17 for Ba 5p and Zn 3d. A shell may have gaps between its marks, so its centre is a mean and needn't be a level. Weight in a distant band can pull a mark far out, and the centre too.", "The shares of the highest filled and the lowest empty state are means over any states that are degenerate with them. Those within 0.3 eV can differ, since a flatter band nearby can outweigh that state.", "The rest of the states lies in shells that aren't named, such as most elements' outer s, or in no orbital, as between the atoms. At the lowest empty state it is so large that the named shells are a poor description. Most metals' empty p shells aren't projected on, so their neighbours' counts and shares take in part of that weight.", "The empty d shell of Ba is projected on for the shares, and not for the counts.", "The d shells of Ba and Tb are wide enough to take in part of the neighbours' states, so their weight in the filled states can be too high.", "These states are calculated without spin–orbit coupling, which would split Ba 5p.", "The remaining notes are on the crystal's structure and ground state.", "Tb is calculated as trivalent, with its 4f electrons held in the core, so their moment and levels are left out. Its PAW file is pslibrary's, regenerated with an added f projector that was set by agreement with VASP.", "Tb's filled 4f level can really lie above the anions' bands, and narrow the gap greatly.", "The gap in r²SCAN is usually too narrow, unless a real 4f level lies inside it."], "values": {"filled_shells": {"Ba 5p": {"electrons_per_atom": 5.9, "centre_eV": -11.42, "lower_mark_eV": -11.6, "upper_mark_eV": -10.7}, "Tb 5d": {"electrons_per_atom": 1.3, "centre_eV": -2.83, "lower_mark_eV": -4.9, "upper_mark_eV": -1.4}, "Zn 3d": {"electrons_per_atom": 9.9, "centre_eV": -5.11, "lower_mark_eV": -5.4, "upper_mark_eV": -2.8}, "O 2p": {"electrons_per_atom": 5.1, "centre_eV": -2.06, "lower_mark_eV": -4.2, "upper_mark_eV": -0.8}}, "shares_within_0.3_eV_of_the_valence_band_top_percent": {"O 2p": 84, "Zn 3d": 12, "Tb 5d": 1, "the rest": 2}, "shares_within_0.3_eV_of_the_conduction_band_bottom_percent": {"Tb 5d": 46, "Ba 5d": 25, "O 2p": 12, "Zn 3d": 1, "the rest": 16}, "shares_of_the_highest_filled_state_percent": {"O 2p": 85, "Zn 3d": 13, "the rest": 2}, "shares_of_the_lowest_empty_state_percent": {"Tb 5d": 34, "Ba 5d": 14, "O 2p": 11, "Zn 3d": 1, "the rest": 40}}, "structure": {"cell": {"a": 12.373, "b": 5.727, "c": 7.092}, "sites": [["Ba", "4c", 0.1, 0.25, 0.0768], ["Tb", "4c", 0.2077, 0.25, 0.6197], ["Tb", "4c", 0.4254, 0.25, 0.9], ["Zn", "4c", 0.3495, 0.25, 0.309], ["O", "4c", 0.3997, 0.25, 0.5727], ["O", "8d", 0.0657, 0.5037, 0.6665], ["O", "8d", 0.2248, 0.0022, 0.3572]], "relaxed_in": "r²SCAN", "starting_structure": "a measured one from the Crystallography Open Database"}, "ground_state": {"method": "r²SCAN", "program": "our DFT code", "energy_above_hull_meV_per_atom": 0, "magnetic_order_without_4f_moments": "none"}, "notes_on_the_results": {"notes": ["The highest energy at which Ba 5p holds most of the states is −11.13 eV, and the next band begins 5.55 eV above that."]}, "run_times": {"this_property": ["Our DFT code, r²SCAN single point with density of states, 2 runs (36 atoms, 60 k-points, 400-point k-mesh for the density of states): 1.7 min each on 16 vCPUs (AMD EPYC).", "Of these, the runs added for the analysis of the shells (methods run: r²SCAN) used 27 vCPU-minutes.", "Of these, the runs added for the analysis of the band edges (methods run: r²SCAN) used 28 vCPU-minutes.", "A calculation may also rest on runs that weren't added for it."]}}